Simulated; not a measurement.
{"material": "amorphous SiO₂/largely crystalline HfO₂ with an oxide layer of 75% Gd and 25% In", "family": "dipole layers between amorphous silica and largely crystalline hafnia", "design": {"dopant": "Gd", "codopant": "In", "share": 25}, "added_cations_1e14_per_cm2": {"Gd": 5.44, "In": 1.81}, "method": "Learned potentials made this structure. NEP89 quenched the two films, and PET-MAD relaxed them, and then, with every mass set to 25 u, melted the middle of the stack at 5000 K, held it at 3200 K for 4.5 ps, cooled it to 1400 K in 9 ps and then to 100 K, and relaxed it. r²SCAN in VASP at 420 eV (PAW, Γ point, dipole correction) then relaxed it for up to 12 steps, towards 0.12 eV/Å. Atoms tagged 0 stayed where the potentials put them, and those tagged 2 moved as one body. A threshold shift is the vacuum step of a blank, which is the same stack with a layer of HfO₂, less this stack's. The learned potential is poor for open 4f shells, so it melted Y in place of Gd, and only the DFT relaxation tells the two apart. There Gd is trivalent, with its 4f electrons held in the core, so their levels are left out of the gap. Our DFT code has no PAW file of Eu, Gd or Yb with 4f in the core, so VASP calculated these cells. The undoped ones are our DFT code's.", "check_against_measurements": "This method missed its check: for six elements, differences between mean shifts were 0.32 V off, where 0.25 was allowed and predicting no change gives 0.44. That supports a large change's direction, and not its size. The other quantities are unchecked. Measured with Gd alone, in other stacks: about −0.35 V from a cap of unknown dose, though +0.11 V without the gate's silicon overlayer (Caraveo-Frescas et al., Applied Physics Letters, 2012). No measured shift was compared for In.", "limits": "There is no silicon channel, gate metal or fixed charge, and the layer was put at the interface by hand. The potentials have no explicit long-range electrostatics. PET-MAD's energies favour large dipoles more than r²SCAN's do, so it probably exaggerates differences between layers. The slab's free faces can set its gap. The melt's height is fixed by an assumed volume for each oxide, which the added thickness mostly repeats.", "note": "This is one small glass. Its step scatters from glass to glass by 0.6 to 1.2 V, depending on the layer, so only the mean of many is a prediction. A state's shares are of its weight inside VASP's PAW spheres, and another division would give other shares.", "zero_of_the_shifts": "The blank only adds HfO₂ to HfO₂, which should shift nothing, yet its vacuum step lies 0.26 ± 0.05 V from that of the stack with no layer, for an unknown cause. So the zero of these shifts is unsure by about that much, and those from the blank were mostly more negative than the measured ones.", "threshold_shift_of_all_cells_V": {"mean": -0.324, "standard_error": 0.075, "cells": 127, "mean_from_the_stack_with_no_layer": -0.064}, "r2SCAN": {"vacuum_step_hafnia_less_silica_eV": -1.171, "slab_gap_eV": 3.833, "highest_filled_state_shares": {"Si": 0.0, "O": 0.95, "Hf": 0.05, "In": 0.0, "Gd": 0.0}, "lowest_empty_state_shares": {"Si": 0.04, "O": 0.4, "Hf": 0.1, "In": 0.35, "Gd": 0.11}, "threshold_shift_V": -0.309, "largest_force_left_eV_per_angstrom": 0.199, "dopants": {"Gd": {"effective_coordination_number": 5.67, "oxygen_bond_angstrom": 2.305, "share_of_its_oxygens_on_Si": 0.21, "share_of_its_oxygens_on_Hf": 0.75}, "In": {"effective_coordination_number": 3.89, "oxygen_bond_angstrom": 2.063, "share_of_its_oxygens_on_Si": 0.62, "share_of_its_oxygens_on_Hf": 0.38}}, "Si_O_Si_bridges": 43, "oxygens_on_one_Si": 10, "O_O_bonds": 0}, "structure_from_the_learned_potentials": {"cell_angstrom": [10.5, 10.5, 29.0], "elements": "Si O Si O O O O O O Si O O Si O O O Si O O O Si O O O Si O O O O O Si O Si Si Si Si Si Si O O O O O Si Si O O O Si O O Si O Si Si O O Si O Si O O O O Si O O O O O Si O O Hf O O O O O O O O Hf Hf O Hf O O Hf O O O O O O O O O Hf Hf Hf Hf Hf Hf Hf O Hf O O O O O Hf Hf Hf Hf O O O Hf O O O Hf O O O Hf O O O O O Hf Hf O O O O Hf O Hf O O O In O O O O O Gd Gd O O In Gd Gd O O O Gd O Gd", "tags": "00101001100001000111111100000101000011100011011011010110011001000110111021122122111211212121211222121211122111121121221122221122221212211212122111111111111111111111", "positions_angstrom": [[4.132, 8.754, 5.803], [2.688, 8.373, 5.101], [10.144, 7.346, 13.554], [7.721, 10.191, 6.164], [8.71, 7.233, 12.639], [3.812, 10.216, 6.411], [1.936, 1.716, 5.921], [3.858, 3.352, 9.953], [2.691, 9.466, 11.914], [5.612, 3.394, 6.515], [0.353, 2.418, 8.011], [10.269, 0.332, 6.517], [8.254, 7.881, 8.338], [9.19, 2.829, 10.195], [8.756, 3.938, 7.773], [3.432, 5.638, 8.221], [9.342, 2.672, 8.605], [0.614, 0.466, 12.543], [3.34, 6.943, 11.978], [5.105, 1.357, 9.804], [3.68, 8.352, 11.217], [8.558, 4.626, 11.921], [7.809, 2.175, 12.449], [1.673, 6.186, 10.091], [0.407, 1.832, 6.473], [3.043, 1.366, 8.191], [9.001, 9.326, 8.321], [4.945, 4.82, 6.092], [0.233, 7.231, 5.423], [0.776, 6.83, 12.558], [9.237, 6.753, 5.861], [3.362, 8.067, 9.628], [8.638, 3.799, 6.147], [2.546, 6.866, 8.846], [3.883, 5.871, 6.666], [1.753, 7.31, 5.948], [1.976, 6.054, 11.73], [8.045, 3.231, 11.26], [2.395, 1.256, 10.748], [9.83, 2.774, 5.646], [2.514, 5.866, 5.771], [5.71, 3.415, 8.119], [7.117, 1.503, 16.445], [10.476, 10.489, 13.939], [7.04, 8.724, 5.945], [5.027, 6.861, 14.614], [2.896, 1.249, 13.424], [8.46, 1.379, 8.127], [5.432, 2.98, 9.629], [8.999, 0.676, 14.217], [4.424, 7.41, 6.691], [7.862, 5.858, 12.636], [5.634, 8.903, 5.141], [5.708, 5.751, 13.741], [7.76, 0.67, 13.064], [9.16, 6.843, 7.484], [8.917, 5.226, 5.433], [3.476, 1.754, 9.69], [6.294, 6.207, 12.21], [3.354, 1.25, 6.622], [6.888, 8.104, 7.467], [7.942, 7.393, 9.823], [7.098, 3.296, 5.85], [4.581, 2.198, 6.111], [8.854, 0.055, 7.277], [0.718, 0.527, 15.284], [5.065, 4.279, 13.908], [1.863, 7.658, 7.568], [7.358, 5.532, 14.174], [5.156, 8.892, 11.433], [2.218, 0.495, 12.167], [8.114, 7.74, 5.198], [9.199, 1.541, 23.845], [6.812, 1.507, 18.646], [0.133, 4.904, 19.679], [6.39, 1.539, 23.895], [9.2, 5.044, 23.842], [0.052, 8.524, 19.908], [1.46, 3.29, 22.083], [3.955, 8.54, 23.846], [5.374, 8.563, 19.979], [8.146, 5.0, 20.233], [6.379, 10.112, 15.832], [10.494, 10.288, 23.471], [8.132, 3.18, 18.355], [4.144, 3.372, 19.765], [3.95, 1.546, 23.841], [2.905, 5.066, 20.226], [7.827, 1.541, 22.372], [5.302, 1.502, 19.969], [3.991, 6.789, 21.886], [2.868, 6.752, 18.145], [9.206, 8.542, 23.845], [2.925, 0.071, 18.066], [2.336, 8.448, 16.118], [3.947, 5.044, 23.846], [6.389, 5.039, 23.896], [3.985, 3.297, 21.886], [6.904, 4.88, 18.567], [5.244, 6.79, 23.471], [6.803, 8.495, 18.535], [2.578, 5.041, 22.37], [9.529, 3.266, 19.816], [9.574, 6.724, 19.666], [4.122, 6.832, 19.728], [6.71, 3.291, 22.082], [10.497, 6.79, 23.467], [8.241, 10.427, 18.21], [5.723, 10.254, 18.022], [6.475, 0.374, 13.978], [8.07, 1.482, 20.269], [9.236, 3.289, 21.888], [3.792, 7.132, 16.231], [1.617, 1.559, 18.673], [7.827, 5.041, 22.371], [4.186, 10.264, 19.724], [9.239, 10.289, 21.887], [1.14, 5.041, 23.893], [4.664, 9.339, 15.627], [9.512, 10.247, 19.811], [1.14, 1.539, 23.899], [6.396, 8.542, 23.897], [6.713, 10.289, 22.079], [5.239, 3.291, 23.469], [5.312, 7.152, 17.856], [2.785, 3.195, 18.311], [6.715, 6.792, 22.085], [5.247, 10.289, 23.47], [1.463, 10.291, 22.083], [3.99, 10.287, 21.888], [8.056, 8.572, 20.162], [9.24, 6.792, 21.885], [0.21, 2.783, 17.688], [2.582, 8.542, 22.372], [2.576, 1.541, 22.372], [2.845, 1.506, 20.288], [0.126, 6.785, 17.924], [1.466, 6.792, 22.077], [7.991, 6.711, 18.285], [10.49, 3.289, 23.472], [0.143, 1.556, 20.096], [7.831, 8.541, 22.373], [1.146, 8.539, 23.894], [2.856, 8.598, 20.129], [10.312, 8.895, 13.95], [7.07, 8.504, 11.235], [6.622, 3.519, 10.555], [3.913, 2.206, 15.674], [9.871, 6.485, 14.886], [6.897, 5.014, 16.565], [0.28, 0.021, 18.051], [1.484, 8.553, 18.178], [9.515, 1.209, 16.674], [7.435, 8.524, 16.346], [2.16, 4.624, 12.422], [8.195, 6.569, 16.049], [1.546, 5.013, 17.864], [5.782, 3.188, 15.876], [5.362, 5.135, 19.81], [8.078, 10.083, 11.956], [2.877, 5.306, 15.854], [2.976, 3.651, 14.15], [5.59, 3.221, 18.132], [2.993, 0.18, 15.536]]}, "structure_after_r2SCAN": {"cell_angstrom": [10.5, 10.5, 29.0], "elements": "Si O Si O O O O O O Si O O Si O O O Si O O O Si O O O Si O O O O O Si O Si Si Si Si Si Si O O O O O Si Si O O O Si O O Si O Si Si O O Si O Si O O O O Si O O O O O Si O O Hf O O O O O O O O Hf Hf O Hf O O Hf O O O O O O O O O Hf Hf Hf Hf Hf Hf Hf O Hf O O O O O Hf Hf Hf Hf O O O Hf O O O Hf O O O Hf O O O O O Hf Hf O O O O Hf O Hf O O O In O O O O O Gd Gd O O In Gd Gd O O O Gd O Gd", "tags": "00101001100001000111111100000101000011100011011011010110011001000110111021122122111211212121211222121211122111121121221122221122221212211212122111111111111111111111", "positions_angstrom": [[4.132, 8.754, 5.803], [2.688, 8.373, 5.101], [10.094, 7.36, 13.4], [7.721, 10.191, 6.164], [8.619, 7.354, 12.538], [3.812, 10.216, 6.411], [1.936, 1.716, 5.921], [3.889, 3.323, 9.985], [2.601, 9.407, 11.9], [5.612, 3.394, 6.515], [0.353, 2.418, 8.011], [10.269, 0.332, 6.517], [8.254, 7.881, 8.338], [9.243, 2.789, 10.194], [8.756, 3.938, 7.773], [3.432, 5.638, 8.221], [9.342, 2.672, 8.605], [0.542, 0.453, 12.407], [3.272, 6.885, 11.954], [5.123, 1.329, 9.783], [3.628, 8.313, 11.238], [8.633, 4.788, 11.649], [7.959, 2.382, 12.526], [1.634, 6.167, 10.022], [0.407, 1.832, 6.473], [3.043, 1.366, 8.191], [9.001, 9.326, 8.321], [4.945, 4.82, 6.092], [0.233, 7.231, 5.423], [0.677, 6.853, 12.362], [9.237, 6.753, 5.861], [3.363, 8.052, 9.639], [8.638, 3.799, 6.147], [2.546, 6.866, 8.846], [3.883, 5.871, 6.666], [1.753, 7.31, 5.948], [1.896, 6.021, 11.652], [8.12, 3.31, 11.218], [2.381, 1.182, 10.655], [9.83, 2.774, 5.646], [2.514, 5.866, 5.771], [5.71, 3.415, 8.119], [7.254, 1.412, 16.322], [10.447, 10.474, 13.821], [7.04, 8.724, 5.945], [5.086, 6.765, 14.408], [2.857, 1.219, 13.294], [8.46, 1.379, 8.127], [5.459, 2.954, 9.626], [8.966, 0.63, 14.138], [4.424, 7.41, 6.691], [7.837, 5.941, 12.394], [5.634, 8.903, 5.141], [5.698, 5.671, 13.468], [7.716, 0.85, 13.031], [9.16, 6.843, 7.484], [8.917, 5.226, 5.433], [3.496, 1.737, 9.677], [6.262, 6.211, 11.961], [3.354, 1.25, 6.622], [6.888, 8.104, 7.467], [7.914, 7.428, 9.829], [7.098, 3.296, 5.85], [4.581, 2.198, 6.111], [8.854, 0.055, 7.277], [0.747, 0.523, 15.12], [5.056, 4.2, 13.608], [1.863, 7.658, 7.568], [7.349, 5.454, 13.896], [5.087, 8.882, 11.518], [2.151, 0.455, 12.069], [8.114, 7.74, 5.198], [9.376, 1.447, 23.593], [6.954, 1.414, 18.448], [0.269, 4.847, 19.55], [6.567, 1.445, 23.643], [9.377, 4.95, 23.59], [0.176, 8.445, 19.701], [1.637, 3.196, 21.831], [4.133, 8.446, 23.594], [5.541, 8.494, 19.74], [8.285, 4.89, 19.979], [6.433, 10.069, 15.692], [10.672, 10.194, 23.219], [8.324, 3.053, 18.098], [4.335, 3.279, 19.524], [4.128, 1.452, 23.589], [3.072, 4.977, 19.948], [8.005, 1.447, 22.12], [5.449, 1.394, 19.748], [4.168, 6.695, 21.634], [3.032, 6.712, 17.924], [9.383, 8.448, 23.593], [3.06, -0.02, 17.849], [2.417, 8.351, 15.862], [4.124, 4.95, 23.594], [6.566, 4.945, 23.644], [4.162, 3.203, 21.634], [7.068, 4.741, 18.32], [5.422, 6.696, 23.22], [6.962, 8.417, 18.312], [2.756, 4.948, 22.118], [9.71, 3.182, 19.588], [9.688, 6.646, 19.445], [4.301, 6.764, 19.479], [6.888, 3.197, 21.83], [10.674, 6.696, 23.215], [8.342, 10.296, 18.039], [5.839, 10.172, 17.772], [6.407, 0.726, 13.962], [8.239, 1.412, 20.034], [9.414, 3.195, 21.636], [3.894, 7.073, 16.019], [1.776, 1.47, 18.482], [8.004, 4.947, 22.119], [4.328, 10.171, 19.493], [9.416, 10.195, 21.636], [1.318, 4.947, 23.641], [4.769, 9.235, 15.377], [9.665, 10.164, 19.594], [1.317, 1.445, 23.647], [6.574, 8.448, 23.645], [6.891, 10.196, 21.828], [5.417, 3.197, 23.217], [5.453, 7.122, 17.6], [2.987, 3.059, 18.106], [6.892, 6.698, 21.833], [5.424, 10.195, 23.218], [1.641, 10.197, 21.831], [4.167, 10.193, 21.637], [8.207, 8.453, 19.936], [9.417, 6.698, 21.633], [0.395, 2.773, 17.58], [2.76, 8.448, 22.12], [2.753, 1.447, 22.12], [3.007, 1.389, 20.061], [0.248, 6.684, 17.743], [1.643, 6.698, 21.826], [8.094, 6.622, 18.048], [10.668, 3.195, 23.22], [0.306, 1.471, 19.902], [8.009, 8.447, 22.121], [1.324, 8.445, 23.643], [3.026, 8.513, 19.9], [10.301, 8.883, 13.853], [7.004, 8.628, 11.147], [6.665, 3.466, 10.54], [4.028, 2.11, 15.511], [9.848, 6.418, 14.67], [7.013, 4.871, 16.329], [0.399, -0.019, 17.861], [1.593, 8.476, 17.956], [9.595, 1.247, 16.546], [7.529, 8.498, 16.087], [2.026, 4.59, 12.337], [8.16, 6.509, 15.802], [1.718, 4.92, 17.776], [5.937, 3.024, 15.531], [5.519, 5.068, 19.525], [7.877, 10.285, 11.867], [2.997, 5.235, 15.678], [2.963, 3.608, 14.025], [5.769, 3.112, 17.931], [3.062, 0.093, 15.336]]}, "run_times": ["melt and quench of 2 cells with the learned potential PET-MAD, 64 runs (164 atoms): 2,525 to 8,018 s each on 4 vCPUs (AMD EPYC, Intel Xeon).", "r²SCAN relaxation in VASP, 128 runs (164 atoms): 1,011 to 12,956 s each on 16 vCPUs (AMD EPYC, Intel Xeon).", "HSE06 single point in VASP, 4 runs (164 atoms): 1,352 to 2,880 s each on 16 vCPUs (AMD EPYC)."]}